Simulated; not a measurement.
{"material": "Os(0001) on RuSi(110) (caesium chloride structure)", "family": "metal films on silicides and a germanide", "design": {"metal": "Os(0001)", "substrate": "RuSi(110)"}, "interface": "Os(0001) on RuSi(110) (caesium chloride structure)", "metal_structure": "hcp", "model": "A clean film on a clean face, at 0 K. It is strained to a common cell with at least six of its atoms to a layer, and never to a smaller one or a multiple of that, even where the two lattices match, so it usually meets the face at many different sites. The work of adhesion is the work to part them, or twice the metal's surface energy if that is less. The contact angle follows from it by the Young–Dupré equation.", "method": "r²SCAN+rVV10 with PAW at 450 eV, in the DFT code. The learned potential PET-MAD searched for the face's reconstruction and the film's placing, and DFT relaxed the lowest that it found, with the ceramic's lower half held and the film's outer layers rigid. There is no dipole correction. Each material's crystal and surface energy, and an insulator's band edges, were calculated once beforehand, and aren't among this design's timed runs.", "check_against_measurements": {"summary": "No measurement of wetting was found for these crystals, so the values are unchecked. On insulating oxides and halides, the same method's changes were 0.73 J/m² off, against 0.84 for predicting none.", "properties": {}}, "work_of_adhesion_J_per_m2": 4.8, "work_to_part_J_per_m2": 4.8, "work_to_part_before_sides_relax_J_per_m2": 5.05, "work_to_part_by_PET_MAD_J_per_m2": 4.1, "given_back_as_sides_relax_J_per_m2": {"film": 0.14, "ceramic": 0.11}, "contact_angle_degrees": 72, "metal_surface_energy_J_per_m2": 3.64, "ceramic_surface_energy_mean_of_both_faces_J_per_m2": 2.08, "first_layer_above_highest_ceramic_atom_angstrom": 2.1, "first_layer_to_nearest_ceramic_atom": {"Os–Si": {"least_angstrom": 2.49, "mean_angstrom": 2.6, "film_atoms": 13, "film_atoms_near_the_least": 12, "near_means_within_angstrom": 0.35}, "Os–Ru": {"least_angstrom": 2.65, "mean_angstrom": 2.73, "film_atoms": 13, "film_atoms_near_the_least": 13, "near_means_within_angstrom": 0.35}}, "in_the_top_angstrom_of_a_cell_of_the_bare_face": "1 Si and 1 Ru", "area_angstrom2": 83.7, "film_principal_strains": [0.0136, -0.0158], "angle_as_laid_between_film_shortest_in_plane_bond_and_face_shortest_repeat_degrees": 6.7, "k_mesh": [4, 2, 1], "crystals": ["RuSi is indexed in Pm-3m, with a = 2.908 Å, as DFT relaxed it. It started from the Materials Project's entry mp-381, which PET-MAD relaxed first."], "structure_relaxed_by_PET_MAD": {"cell_angstrom": [[-4.113, -5.816, 0.0], [8.225, -8.724, 0.0], [0.0, 0.0, 25.924]], "elements": ["Si", "Si", "Si", "Si", "Si", "Si", "Si", "Ru", "Ru", "Ru", "Ru", "Ru", "Ru", "Ru", "Si", "Si", "Si", "Si", "Si", "Si", "Si", "Ru", "Ru", "Ru", "Ru", "Ru", "Ru", "Ru", "Si", "Si", "Si", "Si", "Si", "Si", "Si", "Ru", "Ru", "Ru", "Ru", "Ru", "Ru", "Ru", "Si", "Si", "Si", "Si", "Si", "Si", "Si", "Ru", "Ru", "Ru", "Ru", "Ru", "Ru", "Ru", "Os", "Os", "Os", "Os", "Os", "Os", "Os", "Os", "Os", "Os", "Os", "Os", "Os", "Os", "Os", "Os", "Os", "Os", "Os", "Os", "Os", "Os", "Os", "Os", "Os", "Os", "Os", "Os", "Os", "Os", "Os", "Os", "Os", "Os", "Os", "Os", "Os", "Os", "Os", "Os", "Os", "Os", "Os", "Os", "Os", "Os", "Os", "Os", "Os", "Os", "Os", "Os"], "positions_angstrom": [[2.059, -10.175, 5.5], [2.059, -7.267, 5.5], [-2.054, -7.267, 5.5], [2.059, -4.359, 5.5], [-2.054, -4.359, 5.5], [6.172, -10.175, 5.5], [6.172, -7.267, 5.5], [4.114, -11.634, 5.63], [4.114, -8.726, 5.63], [0.001, -8.726, 5.63], [4.114, -5.818, 5.63], [0.001, -5.818, 5.63], [0.001, -2.909, 5.63], [0.001, -0.001, 5.63], [4.113, -10.178, 7.602], [4.113, -7.27, 7.602], [0.0, -7.27, 7.602], [4.113, -4.362, 7.602], [0.0, -4.362, 7.602], [0.0, -1.454, 7.602], [4.113, -13.086, 7.602], [2.056, -11.632, 7.602], [2.056, -8.724, 7.602], [2.056, -2.908, 7.602], [2.056, -5.816, 7.602], [-2.056, -5.816, 7.602], [-2.056, -2.908, 7.602], [6.169, -8.724, 7.602], [2.054, -10.197, 9.615], [2.056, -7.272, 9.658], [-2.049, -7.247, 9.658], [2.061, -4.342, 9.69], [-2.048, -4.347, 9.631], [6.167, -10.181, 9.62], [6.16, -7.288, 9.612], [4.108, -11.642, 9.602], [4.116, -8.721, 9.612], [0.007, -8.717, 9.654], [4.134, -5.806, 9.653], [0.0, -5.811, 9.658], [-0.006, -2.91, 9.67], [-0.026, -0.01, 9.656], [4.086, -10.223, 11.714], [4.1, -7.283, 11.764], [0.044, -7.245, 11.766], [0.038, -10.176, 11.771], [0.01, -4.313, 11.828], [-0.037, -1.431, 11.854], [4.091, -13.128, 11.762], [2.12, -11.723, 11.637], [2.106, -8.831, 11.614], [2.051, -2.794, 11.661], [2.086, -5.838, 11.632], [-2.099, -5.696, 11.652], [-2.144, -2.842, 11.65], [6.084, -8.737, 11.668], [7.344, -18.203, 13.984], [7.671, -20.83, 13.983], [4.502, -14.384, 13.917], [4.819, -17.082, 14.005], [5.13, -19.744, 14.021], [5.458, -22.382, 13.962], [1.66, -10.496, 13.941], [1.988, -13.192, 13.985], [2.315, -15.945, 13.961], [2.629, -18.654, 13.909], [7.038, -15.546, 13.908], [-0.206, -14.769, 13.831], [4.183, -11.672, 13.808], [6.384, -16.901, 16.108], [6.704, -19.581, 16.114], [3.554, -13.077, 16.06], [3.852, -15.775, 16.089], [4.146, -18.468, 16.107], [4.465, -21.148, 16.098], [8.918, -17.998, 16.087], [1.018, -11.957, 16.097], [1.325, -14.662, 16.089], [1.632, -17.356, 16.077], [6.063, -14.225, 16.075], [7.036, -22.266, 16.075], [3.244, -10.392, 16.042], [7.336, -18.155, 18.268], [7.652, -20.84, 18.268], [4.488, -14.352, 18.268], [4.805, -17.037, 18.268], [5.121, -19.721, 18.268], [5.437, -22.406, 18.268], [1.641, -10.55, 18.268], [1.957, -13.234, 18.268], [2.274, -15.918, 18.268], [2.59, -18.603, 18.268], [7.019, -15.471, 18.268], [-0.257, -14.8, 18.268], [4.172, -11.668, 18.268], [6.386, -16.888, 20.424], [6.703, -19.572, 20.424], [3.539, -13.085, 20.424], [3.856, -15.769, 20.424], [4.172, -18.454, 20.424], [4.488, -21.138, 20.424], [8.917, -18.006, 20.424], [1.008, -11.966, 20.424], [1.325, -14.651, 20.424], [1.641, -17.335, 20.424], [6.07, -14.203, 20.424], [7.019, -22.257, 20.424], [3.223, -10.4, 20.424]]}, "structure_relaxed_by_DFT": {"cell_angstrom": [[-4.113, -5.816, 0.0], [8.225, -8.724, 0.0], [0.0, 0.0, 25.924]], "elements": ["Si", "Si", "Si", "Si", "Si", "Si", "Si", "Ru", "Ru", "Ru", "Ru", "Ru", "Ru", "Ru", "Si", "Si", "Si", "Si", "Si", "Si", "Si", "Ru", "Ru", "Ru", "Ru", "Ru", "Ru", "Ru", "Si", "Si", "Si", "Si", "Si", "Si", "Si", "Ru", "Ru", "Ru", "Ru", "Ru", "Ru", "Ru", "Si", "Si", "Si", "Si", "Si", "Si", "Si", "Ru", "Ru", "Ru", "Ru", "Ru", "Ru", "Ru", "Os", "Os", "Os", "Os", "Os", "Os", "Os", "Os", "Os", "Os", "Os", "Os", "Os", "Os", "Os", "Os", "Os", "Os", "Os", "Os", "Os", "Os", "Os", "Os", "Os", "Os", "Os", "Os", "Os", "Os", "Os", "Os", "Os", "Os", "Os", "Os", "Os", "Os", "Os", "Os", "Os", "Os", "Os", "Os", "Os", "Os", "Os", "Os", "Os", "Os", "Os", "Os"], "positions_angstrom": [[2.059, -10.175, 5.5], [2.059, -7.267, 5.5], [-2.054, -7.267, 5.5], [2.059, -4.359, 5.5], [-2.054, -4.359, 5.5], [6.172, -10.175, 5.5], [6.172, -7.267, 5.5], [4.114, -11.634, 5.63], [4.114, -8.726, 5.63], [0.001, -8.726, 5.63], [4.114, -5.818, 5.63], [0.001, -5.818, 5.63], [0.001, -2.909, 5.63], [0.001, -0.001, 5.63], [4.113, -10.178, 7.602], [4.113, -7.27, 7.602], [0.0, -7.27, 7.602], [4.113, -4.362, 7.602], [0.0, -4.362, 7.602], [0.0, -1.454, 7.602], [4.113, -13.086, 7.602], [2.056, -11.632, 7.602], [2.056, -8.724, 7.602], [2.056, -2.908, 7.602], [2.056, -5.816, 7.602], [-2.056, -5.816, 7.602], [-2.056, -2.908, 7.602], [6.169, -8.724, 7.602], [2.045, -10.198, 9.602], [2.05, -7.29, 9.641], [-2.049, -7.249, 9.649], [2.058, -4.359, 9.684], [-2.045, -4.348, 9.616], [6.172, -10.185, 9.608], [6.16, -7.279, 9.605], [4.106, -11.636, 9.592], [4.128, -8.721, 9.612], [0.011, -8.725, 9.651], [4.135, -5.813, 9.651], [-0.003, -5.812, 9.656], [-0.013, -2.91, 9.654], [-0.034, -0.006, 9.641], [4.103, -10.212, 11.713], [4.11, -7.286, 11.776], [0.012, -7.26, 11.752], [0.009, -10.197, 11.783], [0.005, -4.326, 11.805], [-0.02, -1.439, 11.83], [4.096, -13.11, 11.751], [2.129, -11.719, 11.643], [2.119, -8.853, 11.62], [2.041, -2.84, 11.634], [2.096, -5.892, 11.63], [-2.118, -5.704, 11.631], [-2.131, -2.841, 11.639], [6.119, -8.732, 11.679], [7.327, -18.14, 13.996], [7.636, -20.776, 13.977], [4.49, -14.358, 13.892], [4.822, -17.049, 13.989], [5.124, -19.704, 14.003], [5.441, -22.335, 13.934], [1.631, -10.469, 13.926], [1.962, -13.159, 13.971], [2.299, -15.93, 13.958], [2.614, -18.626, 13.912], [7.019, -15.503, 13.922], [-0.24, -14.726, 13.821], [4.166, -11.64, 13.781], [6.372, -16.872, 16.105], [6.692, -19.551, 16.105], [3.522, -13.053, 16.042], [3.826, -15.75, 16.069], [4.13, -18.437, 16.088], [4.458, -21.118, 16.084], [8.916, -17.976, 16.082], [1.014, -11.939, 16.086], [1.32, -14.642, 16.073], [1.624, -17.333, 16.068], [6.049, -14.195, 16.074], [7.016, -22.237, 16.06], [3.214, -10.364, 16.038], [7.322, -18.13, 18.21], [7.638, -20.814, 18.21], [4.475, -14.327, 18.21], [4.791, -17.011, 18.21], [5.107, -19.696, 18.21], [5.424, -22.38, 18.21], [1.628, -10.524, 18.21], [1.944, -13.208, 18.21], [2.26, -15.893, 18.21], [2.576, -18.577, 18.21], [7.006, -15.445, 18.21], [-0.271, -14.774, 18.21], [4.158, -11.642, 18.21], [6.373, -16.862, 20.366], [6.689, -19.546, 20.366], [3.526, -13.059, 20.366], [3.842, -15.744, 20.366], [4.158, -18.428, 20.366], [4.475, -21.112, 20.366], [8.904, -17.98, 20.366], [0.995, -11.941, 20.366], [1.311, -14.625, 20.366], [1.627, -17.309, 20.366], [6.056, -14.178, 20.366], [7.006, -22.231, 20.366], [3.209, -10.375, 20.366]]}, "notes_on_the_results": {"warnings": ["The ceramic itself would cleave for less than the work of adhesion, at 4.16 J/m²."]}, "run_times": ["search of a film's placings with PET-MAD (108 atoms): 60 s on 16 vCPUs (AMD EPYC).", "r²SCAN+rVV10 relaxation of a slab, 5 runs (52 to 108 atoms): 51 to 240 s each on 16 vCPUs (AMD EPYC, Intel Xeon)."]}